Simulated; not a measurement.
{"formula": "CrFe6Al5", "space_group": "Cmmm", "property": "magnetic moments under pressure", "method": {"name": "r²SCAN, from cells of slightly less and more volume with the shape and atoms relaxed, at 0 K", "program": "dft", "known_error": "In our tests of r²SCAN on three strongly magnetic metals, the net moment's fall with pressure was within 12% of the measured one in two of them, but three times too small in YFe₂, and in 29 crystals whose d ln m/d ln V was 1 or more, another meta-GGA found no magnetic order in half, and typically differed by a factor of two in the rest."}, "notes": ["The remaining notes are on the crystal's structure and ground state.", "r²SCAN puts the magnetic metals Cr, Fe and Co too low in energy beside many of their compounds, so one that has been made can seem unstable, most of all where that element is among its competing phases.", "r²SCAN can give a metal moments that are too large, or that the real one lacks, and can choose the wrong order."], "values": {"log_moment_slope_with_log_volume": 1.8, "hydrostatic_bulk_modulus_GPa": 108}, "structure": {"cell": {"a": 4.207, "b": 12.78, "c": 5.562}, "sites": [["Cr", "2a", 0, 0, 0], ["Fe", "4l", 0, 0.5, 0.2567], ["Fe", "8n", 0, 0.1665, 0.2461], ["Al", "2d", 0, 0, 0.5], ["Al", "4i", 0, 0.3375, 0], ["Al", "4j", 0, 0.3309, 0.5]], "relaxed_in": "r²SCAN", "starting_structure": "a calculated one from the Alexandria database"}, "ground_state": {"method": "r²SCAN", "program": "dft", "energy_above_hull_meV_per_atom": 126, "magnetic_order": "antiferromagnetic"}, "notes_on_the_results": {"notes": ["With 2% less and more volume (steps of 0.02 in ln V), and the shape and atoms relaxed, in the same magnetic order, the pressure changes by +2.24 and −2.10 GPa, which is a bulk modulus of 108 GPa. Each 1% of volume changes a by 0.41%, b by 0.40% and c by 0.19%.", "The integral of the spin density's size, which is 1.43 μB per atom, changes by −3.80% when squeezed and by +3.42% when stretched, so d ln m/d ln V is 1.80."]}, "run_times": {"this_property": ["r²SCAN relaxation in a fixed cell, 6 runs (24 atoms, 294 k-points, spin-polarised): from 95 s (3 steps) to 3.3 min (4 steps) on 16 vCPUs (Intel Xeon), summing to 15 min."]}}